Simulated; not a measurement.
{"formula": "LiGeBO4", "space_group": "I-4", "property": "point defect", "of": {"defect": "Ge vacancy"}, "method": {"name": "r²SCAN supercell at one k-point, searched from several starting structures in PBEsol, corrected for its size, and set against HSE06's band edges", "program": "VASP 6.6.1, with our DFT code for the band edges and the permittivity, and pydefect 0.10.1 for the correction", "known_error": "This sort of defect wasn't checked systematically, but donors' levels deeper than 0.1 eV were 0.4 eV from measured ones on average, and anion vacancies' 0.6 eV, and localised holes were up to 0.8 eV too deep; formation energies were 0.5 eV off for Schottky and Frenkel pairs, nearly all in halides, and a like calculation of neutral oxygen vacancies was 0.8 eV off."}, "notes": ["Charges from +4 to −4 were calculated, in a supercell of 91 atoms whose images lie 10.1 Å apart. There, at one mean-value k-point, away from Γ, VASP relaxed 62 defect structures with PBEsol, and then, with r²SCAN, the best at each charge that the defect held. A relaxation stops, often at its first step in the second functional, once it is predicted to gain under 4 meV more in the first or 8 meV in the second, and that gain is counted. One that runs out of steps may have up to 50 meV left. The size correction (after Kumagai and Oba) uses a static permittivity of 6.0 to 6.9 by axis.", "The remaining notes are on the crystal's structure and ground state.", "The gap in r²SCAN is typically 20 to 30% too narrow, by our tests."], "caution": "Some of these results are doubtful; see the notes after them.", "structure": {"cell": {"a": 4.496, "c": 6.909}, "sites": [["Li", "2a", 0, 0, 0], ["Ge", "2b", 0, 0, 0.5], ["B", "2c", 0, 0.5, 0.25], ["O", "8g", 0.1706, 0.287, 0.3679]], "relaxed_in": "r²SCAN", "starting_structure": "a measured one from the Crystallography Open Database"}, "values": {"host_band_gap_eV": 6.79, "stable_charges": [4, 3, 2, 1, 0, -3, -4], "transition_levels": [{"charges": "+4/+3", "above_valence_band_eV": 0.2, "below_conduction_band_eV": 6.58}, {"charges": "+3/+2", "above_valence_band_eV": 0.94, "below_conduction_band_eV": 5.84}, {"charges": "+2/+1", "above_valence_band_eV": 1.79, "below_conduction_band_eV": 5.0}, {"charges": "+1/0", "above_valence_band_eV": 2.23, "below_conduction_band_eV": 4.55}, {"charges": "0/-3", "above_valence_band_eV": null, "below_conduction_band_eV": null}, {"charges": "-3/-4", "above_valence_band_eV": 4.75, "below_conduction_band_eV": 2.04, "kind": "hole localised at the defect"}], "formation_energy_with_fermi_level_at_valence_band_top_eV": {"+4": 0.95, "+3": 1.15, "+2": 2.1, "+1": 3.89, "0": 6.12, "-1": 9.67, "-2": 13.29, "-3": 16.01, "-4": 20.75}, "formation_energy_with_fermi_level_in_mid_gap_eV": 5.83, "growth_for_these_energies": {"favours_the_defect": "most", "chemical_potentials_from_elements_at_0_K_eV": {"Ge": -3.36}, "in_equilibrium_with": ["O₂ gas at 1000 K and 1 bar", "solid LiBO₂ from the Materials Project"]}, "opposite_growth": {"chemical_potentials_from_elements_at_0_K_eV": {"Ge": 0.0}, "in_equilibrium_with": ["elemental Ge"], "adds_to_formation_energy_eV": 3.36}, "unpaired_electrons": {"+4": 2, "+3": 1, "+2": 2, "+1": 1, "0": 0, "-3": 1, "-4": 0}, "capture_of_a_carrier": {"charge_before": -1, "captures": "hole", "zero_phonon_line_eV": 3.54, "relaxation_energy_eV": 2.55, "mean_phonon_energy_meV": null, "huang_rhys_factor": null, "classical_barrier_to_nonradiative_capture_eV": null, "emission_peak_if_radiative_eV": 0.99, "emission_width_at_300_K_eV": 0.9}}, "ground_state": {"method": "r²SCAN", "program": "our DFT code", "energy_above_hull_meV_per_atom": 0, "magnetic_order": "none"}, "notes_on_the_results": {"notes": ["Aligned by the mean electrostatic potential, HSE06's valence-band top lies 0.88 eV below r²SCAN's, and its conduction-band bottom 0.38 eV above r²SCAN's, whose gap is 5.52 eV with the supercell's settings. Unless it is said below, a deep level stays put while those edges move, so its depth changes by that edge's shift.", "The level (0/−3) isn't settled, since if the localised hole comes out too deep, it comes out too near the valence band. The crossing (0/−4) doesn't depend on that, and lies 3.66 eV above the valence-band top. At the level (−3/−4) the hole is localised on a single O (one with 1 B, 1 Ge and 1 Li neighbours). Its energy is taken from the orbital that it empties, in the distorted cell with that orbital filled, since r²SCAN would spread it out, and moves with the valence-band top from r²SCAN to HSE06.", "At a charge of −4, its 4 nearest O (at first 1.76 Å away) move about 0.7 Å outwards. At a charge of 0, one O atom nearby moves 1.8 Å, into the empty site, and then has 2 O at 1.41 to 1.51 Å. At a charge of +1, with one unpaired electron and 64% of the atoms' spin on one O, one O atom nearby moves 2.0 Å, into the empty site, and then has 2 O at 1.41 to 1.49 Å. At a charge of +2, with two unpaired electrons and 97% of the atoms' spin on four O, one O atom nearby moves 1.1 Å, and then has 1 O at 1.33 Å, while one other O atom moves 1.1 Å, and 4 atoms have between them formed 2 O–O bonds of 1.33 Å. At a charge of +3, with one unpaired electron and 88% of the atoms' spin on two O, one O atom nearby moves 2.1 Å, into the empty site, and then has 1 O at 1.33 Å, while one other O atom moves 1.6 Å towards the site, and 4 atoms have between them formed 2 O–O bonds of 1.24 to 1.33 Å. At a charge of −3 the defect has the localised hole. 83% of its orbital is on one O, with 11% on another O nearby. The first O's bond to B, of 1.44 Å, hardly changes, its bond to Li, of 1.90 Å, lengthens by 0.02 Å, and its bond to Ge, of 1.99 Å, lengthens by 0.96 Å. The O moves 0.63 Å relative to those neighbours. A bond breaks between one Ge and one O, which part from 1.99 to 2.95 Å.", "At a charge of −1 the defect can capture a hole from the valence-band top, which frees 3.54 eV. The atoms then rearrange, by 15.1 amu^½ Å in mass-weighted distance, and give 2.55 eV to phonons, so the emission peaks at 0.99 eV. Of that relaxation, 0.32 eV is the correction for the cell's size, mostly for the ions' polarisation beyond it. The motion and its forces are only those within the cell. An atom moves by 1.5 Å or more, so that distance is too long if a like site lies nearer. By the forces that set off that motion, the phonons' mean energy is 28 meV, and so the Huang–Rhys factor is 92. That makes the band 0.63 eV wide at half its height in the cold, and 0.90 eV at 300 K. The two states' parabolas cross 0.10 eV up, which is the classical barrier to capture without light. Any error in HSE06's gap passes into these energies. This capture is at the level (0/−1), 3.54 eV above the valence-band top and 3.24 eV below the conduction-band bottom. That isn't among the levels above, since the state at a charge of −1 misses being stable by 0.25 eV where it comes nearest. In that state, with one unpaired electron and 96% of the atoms' spin on two O, one O atom nearby moves 1.1 Å, and then has 1 O at 1.33 Å, while 2 other O atoms move 0.8 to 0.9 Å away from the site. One pair of parabolas doesn't describe so long a move, so the phonons' energy, the Huang–Rhys factor and the barrier can't be trusted. The hole is taken from its band's edge, though by this method it first traps itself in this crystal, by 1.03 eV, which would lower the zero-phonon line by as much. In our tests in GaN, this method's emission peaks were 0.15 to 0.9 eV too low.", "At a charge of −2 or above, the vacancy's holes can bond the anions around it in many ways. So further starting structures brought those anions together, or moved one towards the empty site. The most promising new structures, if any, were also relaxed in r²SCAN, and count where it finds them clearly lower. A still lower one isn't ruled out. That near the valence-band top, and at so high a charge, (+4/+3) may not lie in the gap at all, given the error of the correction for the cell's size.", "By this method a hole also traps itself in the perfect crystal, by 1.03 eV, so no more than the rest of its depth binds it to the defect.", "These numbers aren't settled, and are only for information. Counted from the valence-band top, the runs put the level (0/−3) at 3.29 eV.", "O₂ is taken as no richer than at 1000 K and 1 bar, and all else is at 0 K. With the Fermi level less than 1.60 eV below the conduction-band bottom its energy is below zero, so it would form until it had pushed the Fermi level back.", "The size correction reaches 4.6 eV, so the energy at a charge of +4, +3 and −4 is less sure. The level (+4/+3) lies inside r²SCAN's own valence band, and would leave the gap if it moved with that edge to HSE06's. By this method, the last hole at a charge of +4 and +3 is bound hardly more deeply, if at all, than one that traps itself in the perfect crystal, which gains 1.03 eV with its self-interaction avoided. So it may belong or pass to the host, and those charges may not be stable. Its structure at a charge of +4 isn't described here, and may differ by bonds that are broken or made. Each charge's spin was chosen at a k-point that splits degenerate levels, and in PBEsol unless another came close there, so a higher one may be the true one. Only the nearest neighbours are listed, so longer bonds may be left out. HSE06 often makes so wide a gap too narrow, by a few tenths of an eV or, in the widest, by over 2 eV, so levels may lie further from one edge or both than is given, and one just inside the true gap may be missed. The edges' error also passes into the formation energies of charged states, and of those with a shallow or localised carrier."]}, "run_times": {"this_property": ["Our DFT code, r²SCAN single point (7 atoms, 5×5×5 k-mesh): 3 s on 4 vCPUs (AMD EPYC 9R45).", "Our DFT code, HSE06 single point with band energies (7 atoms, 75 k-points, bands at 3 k-points): 15 s on 16 vCPUs (AMD EPYC).", "Our DFT code, r²SCAN single point with band energies (7 atoms, 245 k-points, bands at 4 k-points): 6 s on 4 vCPUs (AMD EPYC).", "Our DFT code, r²SCAN DFPT Γ-point phonons, permittivity and Born charges with their ground state (7 atoms, 5×5×5 k-mesh, further k-points of its own for the field's response): 13 s on 4 vCPUs (AMD EPYC 9R45).", "pydefect, finite-size charge corrections, 73 runs: 2 to 3 s each on 4 vCPUs, summing to 2.7 min.", "Its runs, timed or not, include those on the perfect crystal, and any on an element, but not those behind its hull of competing phases."]}}